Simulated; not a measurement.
{"formula": "SrHfTeO6", "space_group": "P-31c", "property": "refractive index and optical absorption", "method": {"name": "r²SCAN by independent particles, moved to HSE06's gap, without excitons, local fields, phonons or spin–orbit coupling", "program": "dft", "known_error": "In our tests on 54 crystals with direct gaps over 1.2 eV, it missed the refractive index measured below the gap by 3% on average, while Abbe numbers were about a quarter too high, and absorption near the edge was often only half the measured."}, "notes": ["If p, d or f levels of Te form a band edge, spin–orbit coupling mixes them, which can brighten a weak or forbidden transition, though not one that parity forbids, and can shrink the spread between polarisations.", "The remaining notes are on the crystal's structure and ground state.", "The gap in r²SCAN is typically 20 to 30% too narrow, by our tests."], "values": {"refractive_index_at_long_wavelengths": 1.82, "electronic_permittivity": 3.3, "refractive_index_at_589_nm": 1.84, "refractive_index_at_589_nm_by_polarisation": {"across c": 1.87, "along c": 1.78}, "birefringence_at_long_wavelengths": 0.085, "birefringence_at_589_nm": 0.092, "abbe_number": 46, "onset_of_direct_absorption_at_1_per_μm_eV": 5.38, "onset_above_band_gap_eV": 0.54, "onset_of_direct_absorption_at_10_per_μm_eV": 5.83, "direct_absorption_at_589_nm_per_μm": 0, "efficiency_of_an_ideal_solar_cell_0.5_μm_thick_by_direct_absorption_percent": 0.0}, "structure": {"cell": {"a": 5.388, "c": 10.554}, "sites": [["Sr", "2b", 0, 0, 0], ["Hf", "2c", "1/3", "2/3", 0.25], ["Te", "2d", "2/3", "1/3", 0.25], ["O", "12i", 0.0217, 0.3886, 0.6468]], "relaxed_in": "r²SCAN", "starting_structure": "a calculated one from the Alexandria database"}, "ground_state": {"method": "r²SCAN", "program": "dft", "energy_above_hull_meV_per_atom": 12, "magnetic_order": "none"}, "notes_on_the_results": {"notes": ["Every transition is moved up by 1.15 eV, which makes the least direct gap 4.98 eV, as in HSE06. The band gap in HSE06 is 4.84 eV, and without phonons nothing is absorbed between the two.", "The transition across r²SCAN's least direct gap, at Γ, is weak: its Kane energy 2|p|²/m is 0.06 eV, as a mean over polarisations (0.09 across c and 0.00 along c). That is summed over the 2 transitions within about 0.03 eV of the lowest. The first transition at that point whose mean Kane energy is 1 eV or more lies 0.80 eV higher.", "Direct absorption that is under 1 per μm, but can still matter in a thick piece, begins at the least direct gap of 4.98 eV.", "Some polarisation reaches 1 per μm at 5.24 eV, and at 5.58 eV all of them do, a spread of 0.34 eV. By axis, it is first reached at 5.58 eV across c and 5.24 eV along c.", "Up to 12 eV, the mean ε₂, smoothed, has peaks of 2.6 at 6.3 eV and 7.7 at 10.4 eV.", "The onsets share the error of HSE06's gap. In our tests on crystals other than halides to which it gave 4 to 6 eV, HSE06 missed 14 measured band gaps by 0.4 eV on average, nearly always too narrow, and 28 edges of absorption by as much, either way."]}, "run_times": {"this_property": ["HSE06 single point (18 atoms, 32 k-points): 22 s on 16 vCPUs (AMD EPYC).", "r²SCAN single point with independent-particle optics, 2 runs (18 atoms, 75 k-points): 18 s (1 k-point for the optics, 53 empty bands) and 8.2 min (77 empty bands) on 4 vCPUs (AMD EPYC).", "Together these used 40 vCPU-minutes."]}}